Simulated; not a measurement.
{"formula": "Zr4PdPt", "space_group": "P4/mcc", "property": "electric field gradients and quadrupole couplings", "method": {"name": "r²SCAN", "program": "our DFT code", "known_error": "These runs use's own PAW data, which differ from the ground state's."}, "notes": ["The gradients are for atoms at rest. Vzz is the tensor's principal value of largest size. A coupling is the size of eQVzz/h, for the isotope's tabulated quadrupole moment Q (Stone, IAEA, INDC(NDS)-0833, 2021).", "Spin–orbit coupling is left out, which can move the gradients at and beside Pt. In our tests it moved some heavy elements' by next to nothing, and Bi's in Bi₂Se₃ by over half.", "We haven't compared a gradient at Pt with measurement, so the known error doesn't cover it."], "caution": "Some of these results are doubtful; see the notes after them.", "structure": {"cell": {"a": 6.676, "c": 5.45}, "sites": [["Zr", "8m", 0.1602, 0.3426, 0], ["Pd", "2a", 0, 0, 0.25], ["Pt", "2c", 0.5, 0.5, 0.25]], "relaxed_in": "r²SCAN", "starting_structure": "a calculated one from the Alexandria database"}, "values": {"sites": {"Zr": {"Vzz_1e21_V_per_m2": 7.04, "asymmetry": 0.96, "isotope": "91Zr", "quadrupole_coupling_size_MHz": 30.0, "highest_NQR_line_MHz": 7.98}, "Pd": {"Vzz_1e21_V_per_m2": -5.41, "asymmetry": 0.0, "isotope": "105Pd", "quadrupole_coupling_size_MHz": 86.3, "highest_NQR_line_MHz": 25.9}, "Pt": {"Vzz_1e21_V_per_m2": -11.6, "asymmetry": 0.0, "Vzz_axis": "along c (towards a neighbouring Pt)"}}}, "ground_state": {"method": "r²SCAN", "program": "our DFT code", "energy_above_hull_meV_per_atom": 7, "magnetic_order": "none"}, "notes_on_the_results": {"notes": ["By Löwdin's projections in our DFT code, Pt's d orbitals hold 8.86 electrons, and dxy + dx²−y² − (dxz + dyz)/2 − dz² is +0.07, with z along the axis of Vzz. These counts move charge from anions to cations, so they compare only between sites with like neighbours, and to about 0.03 electron. A positive imbalance makes Vzz more positive, but uneven p orbitals, which aren't counted, often outweigh it.", "The gradient at Pd and Pt is what is left of large parts that cancel. In our repeats of gradients over 0.3 × 10²¹ V/m² that passed our other checks, our DFT code's and VASP's sizes differed by over a quarter at 3 of 36 sites of Pd.", "At Zr and Pd, a coarser mesh of k-points may change the gradient by up to a quarter, or by 0.04 × 10²¹ V/m² where it is small.", "Where the asymmetry is near 1, Vzz's sign and axis say little."]}, "run_times": {"this_property": ["Our DFT code, r²SCAN single point with electric field gradients (12 atoms, 768 k-points): 42 s on 4 vCPUs (Intel Xeon).", "Our DFT code, r²SCAN single point with electric field gradients on a coarser k-mesh as a check (12 atoms, 360 k-points): 29 s on 4 vCPUs (Intel Xeon).", "Our DFT code, r²SCAN single point (12 atoms, 360 k-points): 54 s on 4 vCPUs (Intel Xeon).", "Together these used 8.3 vCPU-minutes."]}}